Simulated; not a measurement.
{"formula": "ScFe3B2", "space_group": "P6/mmm", "property": "plasma frequency and Fermi velocity", "method": {"name": "r²SCAN", "program": "The DFT code and BoltzTraP2 26.3.1", "known_error": "In our tests on 28 metals, its plasma frequencies missed the measured ones by 13% in the median and were mostly too high, most of all in the magnets Fe and FeSn, at 1.7 and 2.6 times the measured."}, "notes": ["BoltzTraP2 interpolated the bands from 264 irreducible k-points. The sums over the Fermi surface are at 300 K, without spin–orbit coupling. The plasma frequency is Drude's, unscreened. All electrons are taken to have one mean free path λ, which isn't calculated. Correlations that make electrons heavier are left out.", "These are the figures of the magnetic order that is given, and can change much with that order.", "The remaining notes are on the crystal's structure and ground state.", "r²SCAN puts the magnetic metals Cr, Fe and Co too low in energy beside many of their compounds, so one that has been made can seem unstable, most of all where that element is among its competing phases.", "r²SCAN can give a metal moments that are too large, or that the real one lacks, and can choose the wrong order."], "caution": "The crystal's structure or ground state is in some doubt; see the notes after the results.", "structure": {"cell": {"a": 4.84, "c": 3.163}, "sites": [["Sc", "1a", 0, 0, 0], ["Fe", "3g", 0.5, 0, 0.5], ["B", "2c", "1/3", "2/3", 0]], "relaxed_in": "r²SCAN", "starting_structure": "a calculated one, made by putting other elements into a structure from the Materials Project or the Crystallography Open Database and relaxing it with the learned potential PET-OMat"}, "values": {"plasma_frequency_eV": 4.3, "rms_fermi_velocity_1e5_m_per_s": 4.37, "resistivity_times_mean_free_path_1e-16_ohm_m2": 13.8, "lowest_plasma_frequency_eV": 2.69, "highest_plasma_frequency_eV": 6.4, "resistivity_times_mean_free_path_along_best_axis_1e-16_ohm_m2": 7.1, "resistivity_times_mean_free_path_along_worst_axis_1e-16_ohm_m2": 26.0, "spin_polarisation_of_current_percent": 33}, "ground_state": {"method": "r²SCAN", "program": "dft", "energy_above_hull_meV_per_atom": 158, "magnetic_order": "ferromagnetic", "kind_of_order_is_decided_in_this_method": false}, "notes_on_the_results": {"notes": ["The plasma frequency is 2.69 eV in the ab plane and 6.40 along c, with a root mean square of 4.30.", "The resistivity times λ is 26.0 × 10⁻¹⁶ Ω m² in the ab plane and 7.10 along c, with a harmonic mean of 13.8.", "The mean plasma frequency is 3.50 eV for the majority spin and 2.50 eV for the minority spin, which add in squares. In these sums the two spins have 0.09 and 0.30 states per eV and atom, with root-mean-square velocities of 7.35 and 2.90 × 10⁵ m/s. With one relaxation time, the current's spin polarisation is 33%, in favour of the majority spin.", "The remaining notes are on the crystal's structure and ground state.", "The magnetic order is undecided, since the lowest states are too close to rank with confidence."]}, "run_times": {"this_property": ["r²SCAN single point with band energies (6 atoms, 1,600 k-points, bands at 112 k-points, spin-polarised): 23 s on 4 vCPUs (AMD EPYC).", "r²SCAN single point with band energies, 2 runs (6 atoms, 1,600 k-points, spin-polarised): 8 s (bands at 264 k-points) and 11 s (bands at 320 k-points) on 16 vCPUs (AMD EPYC).", "BoltzTraP2, band interpolation and Boltzmann transport, 2 runs (6 atoms): 13 s (12 bands, 112 irreducible k-points) and 15 s (13 bands, 264 irreducible k-points) on 4 vCPUs (AMD EPYC).", "Together these used 8.5 vCPU-minutes."]}}